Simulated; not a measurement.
{"formula": "KBaPS4", "space_group": "Pnma", "property": "large polarons", "method": {"name": "r²SCAN+rVV10, by Fröhlich's model and Feynman's solution of it, from the band masses, the Born charges and the vibrations at Γ, with the response to a field in r²SCAN", "program": "dft", "known_error": "In our tests on six simple semiconductors and halides, the electrons' coupling lay within 20% of the value that follows from measurements in five (listed by Devreese, arXiv:cond-mat/0004497) and was half of it in CuCl (whose measured phonon we took from memory), and holes, edges of d or f bands and compounds of Pb, Bi or Po weren't tested."}, "notes": ["Masses are in electron masses, at the polar phonons' energy from each band edge, and α is the Fröhlich coupling. The model leaves out short-range forces, which can trap a carrier whatever its α.", "Here k is in the reciprocal vectors of the cell that is given.", "The remaining notes are on the crystal's structure and ground state.", "The gap in r²SCAN+rVV10 is typically 20 to 30% too narrow, by our tests."], "structure": {"cell": {"a": 11.662, "b": 6.667, "c": 9.852}, "sites": [["K", "4c", 0.1107, 0.25, 0.1674], ["Ba", "4c", 0.1449, 0.25, 0.6133], ["P", "4c", 0.3188, 0.25, 0.8973], ["S", "4c", 0.4155, 0.25, 0.0719], ["S", "4c", 0.4157, 0.25, 0.7238], ["S", "8d", 0.2168, 0.002, 0.8927]], "relaxed_in": "r²SCAN+rVV10", "starting_structure": "a measured one from the Crystallography Open Database"}, "values": {"electron_frohlich_coupling": 3.24, "electron_polaron_binding_meV": 75, "electron_polaron_mass_m_e": 1.6, "hole_frohlich_coupling": null, "hole_polaron_binding_meV": null, "hole_polaron_mass_m_e": null, "mean_longitudinal_polar_phonon_meV": 22}, "ground_state": {"method": "r²SCAN+rVV10", "program": "dft", "energy_above_hull_meV_per_atom": 0, "magnetic_order": "none"}, "notes_on_the_results": {"notes": ["ε∞ is 3.83 and ε₀ is 8.31, and 1/ε∞ − 1/ε₀, as a mean over directions, is 0.140. The longitudinal polar modes that screen most lie between 12 and 72 meV. One mean stands for them only roughly.", "Electrons, at Γ: the conductivity mass is 0.78, and α uses ⟨√m⟩² = 0.79. Summed over the polar modes, α is 3.24, and with a mean phonon of 22 meV the length √(ħ/2mω) is 14.8 Å. The polaron is bound by 74.7 meV, and its mass is 1.6.", "Holes, at a point near k = (0, 0, 0.25): the conductivity mass is 1.2, and α uses ⟨√m⟩² = 1.6. Summed over the polar modes, α is 4.60, and with a mean phonon of 22 meV the length √(ħ/2mω) is 10.3 Å. The polaron is bound by 109 meV, and its mass is 7.8. With the band's anisotropy, the coupling adds to the polaron's mass, to first order, as α = 6.94 would in a round band. By direction and band, the masses run from about 0.50 to 22 or more, so one mass stands for them only roughly. The polaron's mass is unsure, since at so strong a coupling it rises steeply with any error in α, and the carrier may trap itself. None of these numbers for the holes counts as a value, since in some directions their band turns back short of the energy at which its mass is fitted, so that the fitted masses jump from one direction to the next.", "Each band within 0.12 eV of an edge is calculated out to 0.4 Å⁻¹ from it, and interpolated smoothly between the calculated directions. The conductivity mass is from the carriers' mean squared speed in those bands, by Boltzmann's weights. Their kT is set to two fifths of the phonons' energy, so that a parabolic band's current would be carried at that energy.", "For the coupling and the range of masses, a band is taken as a parabola in each direction, which understates α and the polaron's mass where it flattens further out. Where it doesn't reach the phonons' energy, the parabola is fitted where it comes nearest to that, and is rough. In the coupling, a split-off band counts by its Boltzmann factor at 300 K, or is left out if it's over 0.04 eV away and flat in some direction. A polaron's mass is the conductivity mass times the factor that Feynman's whole solution gives for the ellipsoid that best fits its band."]}, "run_times": {"this_property": ["r²SCAN+rVV10 finite-difference Γ-point phonons with their ground state (28 atoms, 24 k-points): 3.0 min on 16 vCPUs (AMD EPYC).", "r²SCAN DFPT permittivity and Born charges with their ground state (28 atoms, 24 k-points, further k-points of its own for the field's response): 76 s on 16 vCPUs (AMD EPYC).", "r²SCAN+rVV10 single point with band energies, 2 runs (28 atoms, 12 k-points): 21 s (bands at 56 k-points) and 44 s (bands at 105 k-points) on 16 vCPUs.", "Together these used 86 vCPU-minutes."]}}